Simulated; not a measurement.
{"material": "amorphous SiO₂/largely crystalline HfO₂ with an oxide layer of 75% Mg and 25% Sc", "family": "dipole layers between amorphous silica and largely crystalline hafnia", "design": {"dopant": "Mg", "codopant": "Sc", "share": 25}, "added_cations_1e14_per_cm2": {"Mg": 5.44, "Sc": 1.81}, "method": "Learned potentials made this structure. NEP89 quenched the two films, and PET-MAD relaxed them, and then, with every mass set to 25 u, melted the middle of the stack at 5000 K, held it at 3200 K for 4.5 ps, cooled it to 1400 K in 9 ps and then to 100 K, and relaxed it. r²SCAN at 500 eV (PAW, Γ point, dipole correction) then relaxed it for up to 12 steps, towards 0.12 eV/Å. Atoms tagged 0 stayed where the potentials put them, and those tagged 2 moved as one body. The undoped stacks' and crystalline oxides' values were calculated beforehand in the DFT code, with the same PAW files. A threshold shift is the vacuum step of a blank, which is the same stack with a layer of HfO₂, less this stack's.", "check_against_measurements": "This method missed its check: for six elements, differences between mean shifts were 0.32 V off, where 0.25 was allowed and predicting no change gives 0.44. That supports a large change's direction, and not its size. The other quantities are unchecked. Measured with Sc alone, in other stacks: −0.05 V for a whole film of its oxide, with fixed charge taken out (Adachi et al., ECS Transactions 11(4), 157, 2007).", "limits": "There is no silicon channel, gate metal or fixed charge, and the layer was put at the interface by hand. The potentials have no explicit long-range electrostatics. PET-MAD's energies favour large dipoles more than r²SCAN's do, so it probably exaggerates differences between layers. The slab's free faces can set its gap. The melt's height is fixed by an assumed volume for each oxide, which the added thickness mostly repeats.", "note": "This is one small glass. Its step scatters from glass to glass by 0.6 to 1.2 V, depending on the layer, so only the mean of many is a prediction. A state's shares are as the DFT code divides it among the atoms, and another division would give other shares.", "zero_of_the_shifts": "The blank only adds HfO₂ to HfO₂, which should shift nothing, yet its vacuum step lies 0.26 ± 0.05 V from that of the stack with no layer, for an unknown cause. So the zero of these shifts is unsure by about that much, and those from the blank were mostly more negative than the measured ones.", "threshold_shift_of_all_cells_V": {"mean": -0.385, "standard_error": 0.079, "cells": 128, "mean_from_the_stack_with_no_layer": -0.121}, "r2SCAN": {"vacuum_step_hafnia_less_silica_eV": -1.458, "slab_gap_eV": 4.096, "highest_filled_state_shares": {"O": 0.93, "Si": 0.0, "Hf": 0.05, "Mg": 0.01, "Sc": 0.0}, "lowest_empty_state_shares": {"O": 0.39, "Si": 0.0, "Hf": 0.61, "Mg": 0.0, "Sc": 0.0}, "threshold_shift_V": 0.482, "largest_force_left_eV_per_angstrom": 0.111, "dopants": {"Mg": {"effective_coordination_number": 4.23, "oxygen_bond_angstrom": 2.011, "share_of_its_oxygens_on_Si": 0.36, "share_of_its_oxygens_on_Hf": 0.68}, "Sc": {"effective_coordination_number": 4.63, "oxygen_bond_angstrom": 2.047, "share_of_its_oxygens_on_Si": 0.56, "share_of_its_oxygens_on_Hf": 0.44}}, "Si_O_Si_bridges": 43, "oxygens_on_one_Si": 10, "O_O_bonds": 0}, "structure_from_the_learned_potentials": {"cell_angstrom": [10.5, 10.5, 28.0], "elements": "O O O O O O Si O Si Si Si O O O O O Si Si Si O O O O O O Si Si Si O O O Si O O O O Si O O O O Si O O O O Si Si O O Si Si O O Si O O O O O Si Si Si Si O O O Si O O O Si O O Hf O O Hf O Hf O O O Hf O Hf O O O O Hf O Hf Hf Hf Hf O O O O O O Hf O O O Hf O Hf O O O O Hf O O Hf Hf O O O Hf O O Hf O Hf O O O Hf Hf O O O Hf Hf O O O O Hf O O O O O O Mg O O Mg Sc Mg O Mg Mg Sc O Mg O", "tags": "10111001101101000101001001100010000101111001000010001111001111100101010121112212222122111221211121121122211112112222121221122112211122122111222111111111111111111", "positions_angstrom": [[7.883, 2.612, 9.674], [5.072, 6.774, 6.359], [6.335, 5.258, 9.039], [7.816, 4.289, 11.434], [10.242, 8.391, 11.739], [7.881, 7.636, 6.021], [1.552, 8.604, 6.364], [5.231, 6.953, 10.172], [4.724, 5.506, 9.455], [4.148, 9.952, 6.196], [7.822, 0.055, 11.618], [4.836, 4.087, 13.028], [2.979, 3.093, 6.266], [3.144, 2.356, 11.913], [3.766, 5.393, 8.088], [9.77, 1.144, 8.453], [4.413, 2.364, 6.497], [9.764, 7.099, 10.906], [8.202, 1.289, 8.857], [3.903, 4.637, 10.56], [1.189, 4.68, 7.848], [5.832, 3.13, 6.189], [1.545, 0.142, 12.002], [2.469, 7.542, 7.228], [9.342, 5.638, 5.3], [4.693, 4.942, 14.402], [3.098, 0.702, 11.75], [9.357, 4.074, 5.747], [6.7, 7.83, 8.213], [0.802, 9.751, 7.227], [0.521, 6.812, 9.876], [0.252, 5.694, 8.708], [4.373, 0.968, 5.649], [9.897, 6.681, 7.708], [2.63, 5.498, 5.765], [8.212, 7.113, 10.253], [3.447, 0.871, 8.65], [7.472, 1.617, 12.112], [0.474, 9.88, 9.809], [5.557, 2.787, 10.91], [10.107, 3.195, 12.042], [7.42, 2.819, 6.469], [1.883, 1.278, 8.467], [3.153, 4.81, 14.93], [0.444, 3.66, 5.659], [4.423, 2.023, 8.086], [1.805, 4.212, 6.391], [0.62, 0.262, 8.467], [7.1, 9.439, 12.502], [3.784, 10.035, 7.789], [9.432, 7.019, 6.168], [6.34, 7.835, 6.635], [3.916, 10.426, 12.873], [9.89, 4.606, 9.618], [6.768, 6.827, 9.485], [4.856, 6.544, 14.16], [8.34, 2.939, 5.061], [7.462, 1.465, 7.402], [10.349, 4.997, 15.119], [3.62, 0.476, 10.216], [4.29, 3.473, 11.645], [9.469, 4.328, 11.159], [8.453, 7.421, 15.545], [3.541, 6.37, 6.814], [8.438, 3.956, 7.145], [7.756, 0.085, 9.943], [2.795, 9.296, 5.491], [7.136, 2.867, 11.079], [5.598, 9.187, 6.071], [9.455, 0.245, 12.002], [0.24, 7.899, 5.624], [0.236, 9.916, 11.4], [7.788, 3.146, 20.921], [3.581, 3.224, 17.32], [2.486, 6.63, 18.714], [4.918, 8.949, 15.355], [7.787, 10.147, 20.921], [3.949, 1.392, 21.418], [1.013, 1.489, 18.977], [1.284, 6.642, 22.513], [7.831, 1.394, 22.878], [10.316, 6.644, 21.119], [10.315, 3.143, 21.121], [7.653, 3.406, 18.871], [2.578, 4.892, 22.889], [1.284, 3.142, 22.514], [1.021, 0.071, 16.894], [3.574, 10.125, 17.266], [8.675, 1.455, 19.111], [7.831, 4.894, 22.876], [6.538, 3.141, 22.508], [3.798, 8.401, 19.26], [9.201, 4.893, 21.406], [2.25, 3.206, 18.824], [4.934, 8.604, 17.471], [7.751, 9.931, 18.825], [0.138, 1.392, 22.934], [1.321, 6.567, 16.855], [6.553, 5.147, 18.642], [5.391, 1.391, 22.939], [6.068, 10.438, 17.841], [6.238, 1.305, 15.569], [1.284, 10.141, 22.514], [0.137, 4.893, 22.935], [2.537, 6.645, 20.932], [6.569, 8.108, 18.545], [10.403, 4.942, 16.99], [1.216, 4.949, 18.753], [4.706, 1.434, 17.087], [10.314, 10.142, 21.122], [9.031, 1.439, 15.376], [3.675, 1.395, 19.208], [5.062, 10.142, 21.126], [6.538, 6.641, 22.507], [2.578, 1.395, 22.89], [5.391, 8.391, 22.939], [7.274, 2.986, 15.675], [9.201, 1.392, 21.406], [9.809, 8.207, 15.232], [2.536, 3.146, 20.931], [7.788, 6.646, 20.921], [7.886, 6.628, 18.836], [7.282, 8.543, 15.727], [2.579, 8.394, 22.888], [3.95, 8.392, 21.416], [1.346, 8.474, 18.534], [0.747, 8.59, 16.508], [5.391, 4.892, 22.939], [7.83, 8.393, 22.875], [9.057, 4.928, 19.267], [2.231, 10.326, 18.797], [10.056, 1.43, 17.297], [0.137, 8.391, 22.936], [5.062, 3.142, 21.126], [8.766, 3.396, 17.148], [6.538, 10.141, 22.508], [9.202, 8.392, 21.406], [3.997, 6.721, 17.222], [8.951, 10.146, 17.289], [8.976, 8.35, 19.346], [5.062, 6.641, 21.124], [3.949, 4.892, 21.417], [2.536, 10.148, 20.932], [3.69, 4.923, 19.311], [9.746, 5.813, 11.932], [2.173, 8.53, 15.176], [8.028, 3.562, 14.029], [0.917, 3.082, 16.918], [9.031, 5.178, 13.737], [8.727, 6.503, 16.919], [6.177, 2.769, 17.732], [2.939, 6.71, 15.457], [3.421, 10.104, 14.771], [9.181, 2.087, 13.368], [7.831, 6.648, 14.266], [4.911, 4.721, 17.634], [7.698, 10.464, 15.757], [6.183, 8.076, 13.982], [3.464, 1.474, 15.431], [2.483, 3.135, 15.65], [5.694, 4.38, 15.583]]}, "structure_after_r2SCAN": {"cell_angstrom": [10.5, 10.5, 28.0], "elements": "O O O O O O Si O Si Si Si O O O O O Si Si Si O O O O O O Si Si Si O O O Si O O O O Si O O O O Si O O O O Si Si O O Si Si O O Si O O O O O Si Si Si Si O O O Si O O O Si O O Hf O O Hf O Hf O O O Hf O Hf O O O O Hf O Hf Hf Hf Hf O O O O O O Hf O O O Hf O Hf O O O O Hf O O Hf Hf O O O Hf O O Hf O Hf O O O Hf Hf O O O Hf Hf O O O O Hf O O O O O O Mg O O Mg Sc Mg O Mg Mg Sc O Mg O", "tags": "10111001101101000101001001100010000101111001000010001111001111100101010121112212222122111221211121121122211112112222121221122112211122122111222111111111111111111", "positions_angstrom": [[7.832, 2.635, 9.614], [5.072, 6.774, 6.359], [6.346, 5.286, 9.037], [7.857, 4.387, 11.331], [10.299, 8.449, 11.725], [7.881, 7.636, 6.021], [1.552, 8.604, 6.364], [5.242, 6.994, 10.157], [4.735, 5.552, 9.44], [4.148, 9.952, 6.196], [7.936, 0.222, 11.607], [4.784, 4.354, 12.991], [2.979, 3.093, 6.266], [3.142, 2.48, 11.884], [3.766, 5.393, 8.088], [9.77, 1.144, 8.453], [4.413, 2.364, 6.497], [9.804, 7.187, 10.848], [8.202, 1.289, 8.857], [3.897, 4.692, 10.518], [1.189, 4.68, 7.848], [5.832, 3.13, 6.189], [1.635, 0.19, 11.993], [2.469, 7.542, 7.228], [9.342, 5.638, 5.3], [4.751, 5.416, 14.23], [3.156, 0.825, 11.733], [9.357, 4.074, 5.747], [6.7, 7.83, 8.213], [0.802, 9.751, 7.227], [0.556, 6.848, 9.833], [0.252, 5.694, 8.708], [4.373, 0.968, 5.649], [9.897, 6.681, 7.708], [2.63, 5.498, 5.765], [8.231, 7.187, 10.236], [3.447, 0.871, 8.65], [7.614, 1.786, 12.102], [0.533, 9.884, 9.807], [5.582, 2.877, 11.0], [10.237, 3.279, 11.919], [7.42, 2.819, 6.469], [1.883, 1.278, 8.467], [3.243, 5.414, 14.841], [0.444, 3.66, 5.659], [4.423, 2.023, 8.086], [1.805, 4.212, 6.391], [0.62, 0.262, 8.467], [7.158, 9.654, 12.47], [3.784, 10.035, 7.789], [9.432, 7.019, 6.168], [6.34, 7.835, 6.635], [4.048, 10.666, 12.864], [9.87, 4.65, 9.587], [6.783, 6.85, 9.494], [4.973, 6.969, 13.845], [8.34, 2.939, 5.061], [7.462, 1.465, 7.402], [10.591, 5.604, 15.024], [3.662, 0.534, 10.213], [4.292, 3.6, 11.657], [9.505, 4.421, 11.144], [8.595, 8.058, 15.387], [3.541, 6.37, 6.814], [8.438, 3.956, 7.145], [7.789, 0.126, 9.958], [2.795, 9.296, 5.491], [7.165, 2.972, 11.033], [5.598, 9.187, 6.071], [9.555, 0.341, 11.952], [0.24, 7.899, 5.624], [0.318, 9.972, 11.4], [8.014, 3.818, 20.733], [3.762, 3.857, 17.15], [2.671, 7.271, 18.55], [4.959, 9.353, 15.25], [8.013, 10.819, 20.734], [4.175, 2.064, 21.231], [1.229, 2.101, 18.842], [1.51, 7.313, 22.326], [8.057, 2.066, 22.691], [10.542, 7.315, 20.932], [10.541, 3.815, 20.934], [7.847, 4.072, 18.678], [2.804, 5.564, 22.702], [1.51, 3.813, 22.326], [1.23, 0.69, 16.735], [3.79, 10.748, 17.082], [8.89, 2.102, 18.904], [8.057, 5.565, 22.689], [6.764, 3.812, 22.32], [3.996, 9.065, 19.082], [9.427, 5.564, 21.218], [2.452, 3.825, 18.66], [5.135, 9.212, 17.33], [7.947, 10.562, 18.662], [0.364, 2.063, 22.746], [1.443, 7.23, 16.759], [6.767, 5.806, 18.401], [5.618, 2.062, 22.752], [6.293, 11.052, 17.62], [6.411, 1.897, 15.389], [1.51, 10.812, 22.326], [0.363, 5.565, 22.748], [2.764, 7.317, 20.745], [6.765, 8.754, 18.429], [10.583, 5.574, 16.896], [1.43, 5.571, 18.604], [4.885, 2.068, 16.921], [10.54, 10.813, 20.935], [9.202, 1.971, 15.291], [3.9, 2.036, 19.018], [5.288, 10.813, 20.939], [6.764, 7.312, 22.32], [2.805, 2.067, 22.703], [5.617, 9.062, 22.751], [7.408, 3.58, 15.527], [9.427, 2.064, 21.219], [9.9, 8.909, 15.035], [2.762, 3.818, 20.743], [8.015, 7.317, 20.733], [8.089, 7.29, 18.664], [7.374, 9.109, 15.628], [2.805, 9.066, 22.7], [4.176, 9.063, 21.229], [1.531, 9.126, 18.422], [0.782, 9.218, 16.428], [5.617, 5.563, 22.751], [8.056, 9.065, 22.688], [9.27, 5.587, 19.065], [2.444, 10.948, 18.623], [10.255, 2.038, 17.161], [0.363, 9.062, 22.748], [5.288, 3.813, 20.939], [8.924, 4.055, 16.95], [6.764, 10.812, 22.321], [9.428, 9.063, 21.218], [4.158, 7.335, 17.066], [9.187, 10.688, 17.146], [9.192, 8.998, 19.166], [5.289, 7.312, 20.937], [4.175, 5.563, 21.23], [2.762, 10.819, 20.744], [3.905, 5.576, 19.136], [9.792, 5.911, 11.876], [2.21, 9.133, 15.107], [8.249, 4.065, 13.897], [1.076, 3.688, 16.808], [9.202, 5.717, 13.748], [8.964, 7.185, 16.768], [6.367, 3.388, 17.573], [3.058, 7.337, 15.305], [3.508, 10.638, 14.783], [9.279, 2.44, 13.338], [7.977, 7.173, 14.193], [5.08, 5.367, 17.458], [7.838, 11.024, 15.659], [6.235, 8.514, 13.9], [3.633, 2.084, 15.282], [2.61, 3.717, 15.51], [5.816, 4.932, 15.395]]}, "run_times": ["melt and quench of 2 cells with the learned potential PET-MAD, 64 runs (161 atoms): 1,972 to 5,791 s each on 4 vCPUs (AMD EPYC, Intel Xeon).", "r²SCAN relaxation, 128 runs (161 atoms): 85 to 767 s each on 16 vCPUs (AMD EPYC, Intel Xeon).", "HSE06 single point, 4 runs (161 atoms): 411 to 1,130 s each on 16 vCPUs (AMD EPYC, Intel Xeon)."]}